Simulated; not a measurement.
{"title": "First ligand exchange, on hydroxylated monoclinic HfO₂(-111), with 2.3 terminal OH and 2.3 bridging OH per nm²: NbCl₅ binds at O–H and loses Cl as HCl", "sort": "first ligand exchange", "process": "Steps of this sort occur in a precursor's half-cycle of atomic layer deposition. These molecules and this surface are one of many combinations that were calculated for comparison, and need not be a working process.", "equation": "O–H* + NbCl₅ → O–NbCl₄* + HCl", "notation": "A star marks what is bound to the surface.", "surface": "hydroxylated monoclinic HfO₂(-111), with 2.3 terminal OH and 2.3 bridging OH per nm²", "molecules": ["NbCl₅, niobium pentachloride", "HCl, hydrogen chloride"], "series": [{"series": "on several surfaces: NbCl₅ binds at X–H and loses Cl as HCl", "what_changes": "the surface", "here": "hydroxylated monoclinic HfO₂(-111), with 2.3 terminal OH and 2.3 bridging OH per nm²"}, {"series": "on hydroxylated monoclinic HfO₂(-111), with 2.3 terminal OH and 2.3 bridging OH per nm²: MCl₅ binds at O–H and loses Cl as HCl", "what_changes": "the central atom M", "here": "Nb"}, {"series": "on hydroxylated monoclinic HfO₂(-111), with 2.3 terminal OH and 2.3 bridging OH per nm²: NbL₅ binds at O–H and loses L as HL", "what_changes": "the ligand L", "here": "Cl"}], "method": {"slab": "The slab was cut from the bulk crystal, with 3 trilayers, of which the lowest is held. Water was split on it, at places that were sought with the learned potential PET-MAD and ranked in r²SCAN+rVV10. Its back has the same ending, which is held too. The cell has r²SCAN+rVV10's own lattice constants. A terminal OH can lean over to bridge two Hf at almost no change of energy, so an adsorbate can move it. On the like face of ZrO₂ every OH is bridging. For this record DFT relaxed all but the 45 held atoms of the slab's 126 (Hf₃₆H₁₂O₇₈), in a periodic cell of 11.87 by 12.09 Å at 114° (1.31 nm²) that is 27.5 Å high. Any DFT that went into making the slab beforehand, as for its lattice constants, was done in our DFT code, another plane-wave PAW code.", "dft": "Plane-wave PAW DFT in VASP 6.6.1, with a cutoff of 500 eV, the Γ point alone, Gaussian smearing of 0.01 eV and a dipole correction. Each gas is one molecule in a box, at the same cutoff. The PAW datasets are VASP's Cl_h, H_GW, Hf_sv_GW, Nb_sv_GW and O_GW_new, whose projectors are applied in real space on slabs. Structures were converged on r²SCAN+rVV10's own forces, to 0.03 eV/Å unless a doubt says otherwise, by our optimiser, in which a learned potential only chooses the next point. Each energy is then a single point from a fresh start, with its total moment held at a whole number. Where a closed shell on a slab had orbitals that polarise easily, or a narrow gap, a start with opposed moments was tried too, and a triplet if that won, if the gap was narrow or, in r²SCAN+rVV10, if one atom had filled and empty levels close together. A molecule with a small gap was tried at other total moments. Other methods began from r²SCAN+rVV10's moments, and on a slab kept an open shell's total. The lowest state is given, and that search can miss a lower one. The values in HSE06-D3(BJ), rev-vdW-DF2 and RPBE are such single points on r²SCAN+rVV10's structures, and not those methods' own minima or saddles. RPBE has no dispersion term, so can put a state that dispersion binds, as it does a large adsorbed molecule, far too high. Short launches in RPBE start each run, seed its spins, and print the charges of r²SCAN+rVV10's orbitals, which they then hold still. Their energies and forces, of which VASP can warn, aren't used.", "search": "Paths were searched with the potential PET-MAD (PET-MAD-S 1.6, learned from r²SCAN without spin), with D3(BJ) added. From 26 choices of reacting atoms it relaxed 224 poses with the bonds half made, tried to climb from 39 of them to saddles, and drove the bonds from 20 other starts, and found 15 paths, repeats included. The choices were of these sorts: at an OH bonded to one Hf, with that group's own hydrogen; at an OH bonded to two Hf, with that group's own hydrogen; at an OH bonded to two Hf, with the proton of a neighbour, an OH bonded to one Hf; at an OH bonded to one Hf, with the proton of a neighbour, an OH bonded to two Hf; at an O atom bonded to three Hf, with the proton of a neighbour, an OH bonded to two Hf; at an O atom bonded to three Hf, with the proton of a neighbour, an OH bonded to one Hf; at an OH bonded to one Hf, with that group's own hydrogen, from a start that also touches an O atom bonded to three Hf; at an OH bonded to two Hf, with that group's own hydrogen, from a start that also touches an OH bonded to one Hf; and 2 more. A second learned potential made 181 further searches for saddles and relaxed 200 poses of the adsorbed gas. The path that is given began as the second potential's proposal. 5 of the lowest paths were then tried in DFT. The record gives one that runs downhill from the gas if there is one, and otherwise the lowest, preferring those without side reactions. Each saddle has a negative curvature in DFT, and was followed down on both sides. A lower path, or another reaction altogether, may exist. Any barrier between the gas and the path's start wasn't searched for in DFT.", "zero_point_terms": "They are harmonic, from the vibrations of 13 atoms at and around the reacting bonds, with all the others held. Each is for r²SCAN+rVV10's own states, and needn't suit a method whose value is between others. DFT's are from central differences of 0.03 Å, which soften the turning of an X–H, so that a free H₂'s or HF's reads up to about 200i cm⁻¹. "}, "known_errors": ["This sort of step missed our check against measurements. Against 4 measured apparent activation energies, of silanes with silica's OH and of water with Al–CH₃, with zero-point terms added, r²SCAN+rVV10 was off by 0.27 eV on average (31% of their mean size), and too low in 2. On the same structures the error was 0.26 eV (30%) in HSE06-D3(BJ), 0.28 eV (33%) in rev-vdW-DF2, 0.48 eV (56%) in RPBE. Of 5 differences over 0.3 eV between those cases, r²SCAN+rVV10 had the right sign in 3, and was off by 0.45 eV (55%) on average. One reference was measured in supercritical CO₂, and one is our slope through two measured rates. No barrier of a metal precursor, or on a nitride, was checked. As a rough test of energies, one molecule's ligand exchanges in r²SCAN+rVV10 released this share of a whole cycle's measured heat, which includes the film's condensation: 72% for Al₂O₃. These checks, and any counts of repeated searches, are from calculations in our DFT code, another code. On our DFT code's structures for 81 cases, VASP's barriers and energies differed from that code's by a mean 0.016 eV in r²SCAN+rVV10 (1.4% of their mean size), by 0.009 eV or less in HSE06-D3(BJ) and RPBE (under 1%), and by 0.031 eV in rev-vdW-DF2 (3%). In the 38 quickest of 64 cases that were repeated whole, r²SCAN+rVV10's values differed by a median 0.013 eV (1%). But three of those searches ended with another path or site, and had values up to fourfold, or 1.5 eV, apart.", "In 97 random steps of this kind, searched with one potential, a second search with twice the tries found a path more than 0.1 eV lower, or one with no barrier, in 16, where barriers averaged 0.9 eV. Three slower ones hadn't ended, and neither search can find a mechanism that wasn't among its routes.", "In our DFT code, a finer k-mesh moved barriers and reaction energies by under 0.01 eV on average (under 1%), and by 0.17 eV at most.", "Energies are electronic ones, extrapolated to no smearing, with no zero-point, thermal or entropy terms and no spin–orbit coupling. They hold for this slab and coverage, and the slab's size wasn't varied for this case."], "doubts": ["Some of these results are doubtful; see the notes after them."], "reacting_bonds": {"site_and_mechanism": "at an OH bonded to one Hf, with that group's own hydrogen, from a start that also touches an OH bonded to two Hf", "bonds_to_form": ["H125–Cl128", "Nb127–O122"], "bonds_to_break": ["O122–H125"], "pairs_that_the_search_drew_together": ["Nb127–O116"], "bonds_free_to_break_or_stay": ["Nb127–Cl128"]}, "outcome": "Two saddles were found on the path. The path's largest rise is from the adsorbed complex to the products apart.", "values": [{"quantity": "barrier, for a part of the step", "definition": "The energy of saddle 2 less that of the adsorbed complex. It's the path's largest rise from a minimum to a later saddle. The path itself starts 0.17 eV above the latter, and no barrier between those two was calculated.", "eV": {"r²SCAN+rVV10": 0.86, "HSE06-D3(BJ)": 0.87, "rev-vdW-DF2": 0.82, "RPBE": 0.77}}, {"quantity": "saddle's energy from the gas, for a part of the step", "definition": "The energy of saddle 2 less that of the reactants apart. It's negative where the saddle lies below the gas's level.", "eV": {"r²SCAN+rVV10": -2.17, "HSE06-D3(BJ)": -2.46, "rev-vdW-DF2": -1.82, "RPBE": -0.25}}, {"quantity": "reverse barrier, for a part of the step", "definition": "The energy of saddle 2 less that of intermediate 2. It's the largest such rise on the way back from the path's end.", "eV": {"r²SCAN+rVV10": 0.35, "HSE06-D3(BJ)": 0.32, "rev-vdW-DF2": 0.33, "RPBE": 0.23}, "agreement": "The slab's 3 methods with dispersion span 0.03 eV, or 9% of r²SCAN+rVV10's value.", "zero_point_term_to_add_eV": {"r²SCAN+rVV10": 0.0}}, {"quantity": "largest rise", "definition": "Each method's own largest rise from one state to a later one, between the reactants and the products, among the states that it calculated. In r²SCAN+rVV10 it's from the adsorbed complex to the products apart.", "eV": {"r²SCAN+rVV10": 1.41, "HSE06-D3(BJ)": 1.44, "rev-vdW-DF2": 1.29, "RPBE": 0.79}}, {"quantity": "adsorption energy", "definition": "The energy of the adsorbed complex less that of the reactants apart. It's negative where the gas binds. Places near the reacting sites were searched, and DFT also began from the lowest pose of a separate search over the whole face.", "eV": {"r²SCAN+rVV10": -3.03, "HSE06-D3(BJ)": -3.33, "rev-vdW-DF2": -2.64, "RPBE": -1.02}}, {"quantity": "reaction energy", "definition": "The energy of the products apart less that of the reactants apart. It's negative where the step releases energy. The surface after was relaxed from this path's end, and may not be in its lowest form.", "eV": {"r²SCAN+rVV10": -1.62, "HSE06-D3(BJ)": -1.89, "rev-vdW-DF2": -1.35, "RPBE": -0.23}}, {"quantity": "reaction energy to the lowest product found", "definition": "The same equation's energy, to the lowest product of a separate search over sites and conformers, which a learned potential proposed and DFT relaxed. No path to that product was calculated. This case's series take this value. Its route or site, before it relaxed: at an OH bonded to one Hf, with that group's own hydrogen, from a start that also touches an O atom bonded to three Hf.", "eV": {"r²SCAN+rVV10": -2.15, "HSE06-D3(BJ)": -2.51, "rev-vdW-DF2": -1.81, "RPBE": -0.52}, "agreement": "The slab's 3 methods with dispersion agree on the sign, and span 0.70 eV, or 33% of r²SCAN+rVV10's value. RPBE, without dispersion, has the same sign as r²SCAN+rVV10."}, {"quantity": "reaction energy before anything leaves", "definition": "The energy of the path's end less that of the reactants apart.", "eV": {"r²SCAN+rVV10": -2.32, "HSE06-D3(BJ)": -2.56, "rev-vdW-DF2": -1.98, "RPBE": -0.27}}, {"quantity": "desorption energy of what leaves", "definition": "The energy of the products apart less that of the path's end. It includes the surface's relaxation afterwards, and no barrier to it was searched for.", "eV": {"r²SCAN+rVV10": 0.7, "HSE06-D3(BJ)": 0.67, "rev-vdW-DF2": 0.63, "RPBE": 0.04}}], "notes": ["Where two minima follow each other on the path, the saddle between them wasn't located. They can differ in conformation or in bonding.", "No rate is given, since the barrier or the vibrations that were calculated don't support one.", "HSE06-D3(BJ)'s exact exchange is on VASP's coarser grid (PRECFOCK = Fast). "], "states": {"about": "All of these are r²SCAN+rVV10's, unless a key names another method. An atom's number is its place in the cell, and a bonded neighbour is any atom within about 1.3 times the sum of the covalent radii, which at a saddle can be a mere contact. Energies count from the surface before the step, with any arriving gas far away. An imaginary wavenumber is from DFT's curvature along a direction that the optimiser's model gave, so its size is roughly a lower limit. Stiff vibrations are the harmonic ones above 1300 cm⁻¹, of the atoms around the reacting bonds alone. A slab's gap and edges are those of the whole thin slab at its k-points, surface states and underside included, so they aren't the material's own. Where a molecule has no bound empty level, its LUMO is a state of its box. The dipole is the whole cell's, and is positive where its positive end is on top. Bader's charges are from VASP's smooth valence density, in basins that critic2 found, and in tests lay up to 0.23 e from those of our DFT code (about 6% of Si's, and 10% of H's). ", "in_order": [{"state": "the surface before the step", "is": "a minimum", "lengths_Å": {"O122–H125": 0.96}, "stiff_vibrations_per_cm": [3116, 3812], "bonded_neighbours_Å": {"O116": "H119 1.00, Hf107 2.12, Hf91 2.16", "O122": "H125 0.96, Hf98 2.04", "H125": "O122 0.96"}, "bader_charges_e": {"O116": -1.35, "O122": -1.28, "H125": 0.61}, "gap_eV": {"r²SCAN+rVV10": 4.84, "HSE06-D3(BJ)": 5.93}, "band_edges_from_the_vacuum_eV": {"r²SCAN+rVV10": {"highest_filled": -7.02, "lowest_empty": -2.18}, "HSE06-D3(BJ)": {"highest_filled": -7.75, "lowest_empty": -1.82}}, "dipole_e_Å": 0.01}, {"state": "the arriving gas", "is": "a molecule of NbCl₅", "lengths_Å": {"Nb127–Cl128": 2.27}, "bonded_neighbours_Å": {"Nb127": "Cl129 2.27, Cl130 2.27, Cl128 2.27, Cl131 2.32, Cl132 2.32", "Cl128": "Nb127 2.27"}, "bader_charges_e": {"Nb127": 2.4, "Cl128": -0.46}, "homo_lumo_gap_eV": {"r²SCAN+rVV10": 3.18, "HSE06-D3(BJ)": 4.04}}, {"state": "the adsorbed complex", "is": "a minimum off the path, the lowest that was found with the gas whole, which may lie at another site", "energy_eV": -3.03, "lengths_Å": {"Nb127–Cl128": 2.64, "Nb127–O115": 1.86, "Cl132–Hf108": 2.6}, "stiff_vibrations_per_cm": [3192, 3812], "bonded_neighbours_Å": {"Hf108": "O95 2.06, O82 2.06, O87 2.11, O110 2.16, O113 2.19, O115 2.33, Cl132 2.60", "O115": "Nb127 1.86, Hf92 2.18, Hf108 2.33", "Nb127": "O115 1.86, Cl130 2.29, Cl131 2.31, Cl129 2.33, Cl132 2.55, Cl128 2.64", "Cl128": "Nb127 2.64, Hf97 2.70", "Cl132": "Nb127 2.55, Hf108 2.60"}, "bader_charges_e": {"Hf108": 2.65, "O115": -1.17, "Nb127": 2.52, "Cl128": -0.69, "Cl132": -0.62, "sum over the atoms from the gas": -0.32}, "gap_eV": {"r²SCAN+rVV10": 2.39, "HSE06-D3(BJ)": 3.43}, "dipole_e_Å": -0.37}, {"state": "the path's start", "is": "a minimum", "energy_eV": -2.86, "lengths_Å": {"H125–Cl128": 2.16, "Nb127–O122": 4.81, "O122–H125": 0.98, "Nb127–O116": 1.86, "Nb127–Cl128": 2.39}, "other_bonds_since_the_reactants": "Hf100–Cl132, Hf107–Cl129 and H119–O122 formed, and O116–H119 parted"}, {"state": "saddle 1", "is": "a saddle", "energy_eV": -2.41, "lengths_Å": {"H125–Cl128": 1.95, "Nb127–O122": 4.07, "O122–H125": 1.01, "Nb127–O116": 1.8, "Nb127–Cl128": 3.12}, "angles_deg": {"O122–H125–Cl128": 162, "Nb127–Cl128–H125": 88, "H125–O122–Nb127": 56, "Cl128–Nb127–O122": 46}, "stiff_vibrations_per_cm": [1601, 2985, 3757], "bonded_neighbours_Å": {"O116": "Nb127 1.80, Hf91 2.18, Hf107 2.49", "O122": "H119 0.97, H125 1.01, Hf98 2.23", "H125": "O122 1.01", "Nb127": "O116 1.80, Cl131 2.29, Cl132 2.31, Cl130 2.31, Cl129 2.64", "Cl128": "Hf101 2.79"}, "bader_charges_e": {"O116": -1.11, "O122": -1.31, "H125": 0.67, "Nb127": 2.49, "Cl128": -0.69}, "gap_eV": {"r²SCAN+rVV10": 2.25, "HSE06-D3(BJ)": 3.23}, "dipole_e_Å": -0.28, "other_bonds_since_the_reactants": "Hf101–Cl128, Hf107–Cl129 and H119–O122 formed, and O116–H119 parted"}, {"state": "intermediate 1", "is": "a minimum", "energy_eV": -2.69, "lengths_Å": {"H125–Cl128": 2.05, "Nb127–O122": 4.11, "O122–H125": 1.0, "Nb127–O116": 1.78, "Nb127–Cl128": 4.5}, "other_bonds_since_the_reactants": "Hf101–Cl128, Hf107–Cl129 and H119–O122 formed, and O116–H119 parted"}, {"state": "saddle 2", "is": "a saddle", "energy_eV": -2.17, "lengths_Å": {"H125–Cl128": 2.03, "Nb127–O122": 2.73, "O122–H125": 1.01, "Nb127–O116": 1.82, "Nb127–Cl128": 4.4}, "angles_deg": {"O122–H125–Cl128": 171, "Nb127–Cl128–H125": 40, "H125–O122–Nb127": 104, "Cl128–Nb127–O122": 43}, "stiff_vibrations_per_cm": [1632, 2992, 3727], "bonded_neighbours_Å": {"O116": "Nb127 1.82, Hf91 2.21, Hf107 2.33", "O122": "H119 0.97, H125 1.01", "H125": "O122 1.01", "Nb127": "O116 1.82, Cl130 2.27, Cl132 2.29, Cl131 2.34, Cl129 2.50", "Cl128": "Hf101 2.52"}, "bader_charges_e": {"O116": -1.12, "O122": -1.31, "H125": 0.66, "Nb127": 2.51, "Cl128": -0.68}, "gap_eV": {"r²SCAN+rVV10": 1.8, "HSE06-D3(BJ)": 2.69}, "dipole_e_Å": -0.3, "other_bonds_since_the_reactants": "Hf101–Cl128, Hf107–Cl129 and H119–O122 formed, and Hf98–O122 and O116–H119 parted"}, {"state": "intermediate 2", "is": "a minimum", "energy_eV": -2.52, "lengths_Å": {"H125–Cl128": 1.91, "Nb127–O122": 2.19, "O122–H125": 1.03, "Nb127–O116": 1.83, "Nb127–Cl128": 4.55}, "stiff_vibrations_per_cm": [1600, 2650, 3743], "bonded_neighbours_Å": {"O116": "Nb127 1.83, Hf91 2.20, Hf107 2.36", "O122": "H119 0.97, H125 1.03, Nb127 2.19", "H125": "O122 1.03", "Nb127": "O116 1.83, O122 2.19, Cl130 2.31, Cl131 2.35, Cl132 2.36, Cl129 2.53", "Cl128": "Hf101 2.55"}, "bader_charges_e": {"O116": -1.13, "O122": -1.31, "H125": 0.66, "Nb127": 2.58, "Cl128": -0.68}, "gap_eV": {"r²SCAN+rVV10": 1.92, "HSE06-D3(BJ)": 2.84}, "dipole_e_Å": -0.28, "other_bonds_since_the_reactants": "Hf100–Cl132, Hf101–Cl128, Hf107–Cl129 and H119–O122 formed, and Hf98–O122 and O116–H119 parted"}, {"state": "the path's end", "is": "a minimum", "energy_eV": -2.32, "lengths_Å": {"H125–Cl128": 1.35, "Nb127–O122": 1.97, "O122–H125": 1.63, "Nb127–O116": 1.85, "Nb127–Cl128": 4.45}, "stiff_vibrations_per_cm": [2031, 3749], "bonded_neighbours_Å": {"O116": "Nb127 1.85, Hf91 2.17, Hf107 2.31", "O122": "H119 0.97, Nb127 1.97", "H125": "Cl128 1.35", "Nb127": "O116 1.85, O122 1.97, Cl130 2.34, Cl131 2.35, Cl132 2.49, Cl129 2.56", "Cl128": "H125 1.35, Hf101 2.81"}, "bader_charges_e": {"O116": -1.16, "O122": -1.2, "H125": 0.44, "Nb127": 2.62, "Cl128": -0.44}, "gap_eV": {"r²SCAN+rVV10": 2.62, "HSE06-D3(BJ)": 3.67}, "dipole_e_Å": -0.37, "other_bonds_since_the_reactants": "Hf100–Cl132, Hf101–Cl128, Hf107–Cl129 and H119–O122 formed, and Hf98–O122 and O116–H119 parted"}, {"state": "the surface after the step", "is": "a minimum", "lengths_Å": {"Nb127–O122": 1.89, "Nb127–O116": 1.88}, "stiff_vibrations_per_cm": [3788], "bonded_neighbours_Å": {"O116": "Nb127 1.88, Hf91 2.17, Hf107 2.27", "O122": "H119 0.96, Nb127 1.89", "Nb127": "O116 1.88, O122 1.89, Cl130 2.33, Cl131 2.36, Cl129 2.57, Cl132 2.57"}, "bader_charges_e": {"O116": -1.18, "O122": -1.15, "Nb127": 2.63}, "gap_eV": {"r²SCAN+rVV10": 3.02, "HSE06-D3(BJ)": 4.05}, "band_edges_from_the_vacuum_eV": {"r²SCAN+rVV10": {"highest_filled": -7.35, "lowest_empty": -4.33}, "HSE06-D3(BJ)": {"highest_filled": -8.07, "lowest_empty": -4.02}}, "dipole_e_Å": -0.41, "other_bonds_since_the_reactants": "Hf100–Cl132, Hf107–Cl129 and H119–O122 formed, and Hf98–O122 and O116–H119 parted"}, {"state": "the leaving gas", "is": "a molecule of HCl", "lengths_Å": {"H125–Cl128": 1.28}, "stiff_vibrations_per_cm": [2979], "bonded_neighbours_Å": {"H125": "Cl128 1.28", "Cl128": "H125 1.28"}, "bader_charges_e": {"H125": 0.3, "Cl128": -0.3}, "homo_lumo_gap_eV": {"r²SCAN+rVV10": 7.79, "HSE06-D3(BJ)": 8.3}}]}, "structures": {"about": "Positions in Å of the reacting groups and the atoms that hold them, with the vacuum along +z. The slab is periodic in its plane, so two bonded atoms may be printed a cell apart. The minima and saddles are r²SCAN+rVV10's.", "the path's start": "Hf91 2.16 9.01 14.44; Hf98 2.68 13.00 14.69; Hf100 -1.12 6.90 14.87; Hf101 5.15 10.56 14.80; Hf107 -0.65 10.87 15.13; O116 1.07 9.76 16.18; H119 2.00 14.10 17.20; O122 2.75 13.58 16.90; H125 2.86 12.82 17.52; Nb127 0.98 9.23 17.97; Cl128 2.52 10.97 18.57; Cl129 -1.01 10.81 17.72; Cl130 2.69 7.67 18.06; Cl131 0.25 9.19 20.18; Cl132 -0.56 7.35 17.57", "saddle 1": "Hf91 2.17 8.97 14.38; Hf98 2.67 13.01 14.69; Hf100 -1.11 6.90 14.81; Hf101 5.11 10.56 14.94; Hf107 -0.66 10.87 15.13; O116 1.36 9.88 16.19; H119 1.78 13.02 17.36; O122 2.64 13.11 16.91; H125 3.25 12.41 17.29; Nb127 1.40 9.37 17.92; Cl128 4.18 10.72 17.57; Cl129 -0.68 10.99 17.74; Cl130 2.94 7.67 18.15; Cl131 1.72 10.59 19.83; Cl132 -0.27 7.79 18.21", "saddle 2": "Hf91 2.15 8.98 14.42; Hf98 2.64 12.98 14.67; Hf100 -1.12 6.90 14.80; Hf101 5.14 10.55 14.99; Hf107 -0.67 10.86 15.10; O116 1.13 9.85 16.17; H119 2.38 12.50 17.94; O122 2.55 11.88 17.21; H125 3.50 11.59 17.36; Nb127 1.08 9.72 17.98; Cl128 5.34 10.72 17.49; Cl129 -1.02 11.06 17.70; Cl130 2.97 8.52 18.39; Cl131 1.32 11.03 19.90; Cl132 -0.28 7.91 18.36", "the path's end": "Hf91 2.14 8.99 14.41; Hf98 2.65 13.01 14.59; Hf100 -1.13 6.90 14.88; Hf101 5.13 10.56 14.88; Hf107 -0.65 10.86 15.13; O116 1.11 9.77 16.15; H119 2.46 10.82 19.29; O122 2.38 10.62 18.34; H125 3.95 10.58 17.90; Nb127 1.04 9.23 17.92; Cl128 5.29 10.55 17.69; Cl129 -0.98 10.79 17.72; Cl130 2.71 7.60 18.00; Cl131 0.45 9.32 20.20; Cl132 -0.56 7.35 17.60"}, "notes_on_the_results": {"doubts": ["O122–H125 parted between intermediate 2 and the path's end, where no saddle was located, so the saddles given are those of other parts of the step.", "By the adsorbed complex, O115–H118 parted too. The equation doesn't show that, and the energies include it.", "By the path's start, O116–H119 parted too. The equation doesn't show that, and the energies include it.", "In the surface after the step the gas's fragment has pulled O122 away from the atoms that held it. The equation doesn't show that, and the energies include it.", "This path's product lies 0.5 eV above the lowest that was found in r²SCAN+rVV10, so the rise to it is this path's alone, and the step's may be far lower."]}, "run_times": ["search for the step's paths with the learned potential PET-MAD and D3(BJ) (132 atoms): 8,057 s on 16 vCPUs (Intel Xeon).", "first guesses at the step's saddles with the learned potential PET-MAD and D3(BJ) (132 atoms): 397 s on 16 vCPUs (Intel Xeon).", "searches for saddles and their ends with a learned potential, and not DFT, 3 runs (132 atoms): 25 to 421 s each on one shared H100.", "turning groups about their bonds, with no energies: 3 s on 4 vCPUs (Intel Xeon).", "relaxations with a learned potential, and not DFT, 2 runs (130 to 132 atoms): 35 to 50 s each on one shared H100.", "checks of the proposed structures with the learned potential PET-MAD and D3(BJ), 2 runs (132 atoms): 31 to 711 s each on 8 vCPUs (AMD EPYC, Intel Xeon).", "r²SCAN+rVV10 relaxation in VASP, with the learned potential PET-MAD choosing the steps (126 atoms): 1,140 s on 16 vCPUs (Intel Xeon).", "r²SCAN+rVV10 single point in VASP, after a rough start in RPBE, 17 runs (126 to 132 atoms): 385 to 1,287 s each on 32 vCPUs (AMD EPYC, Intel Xeon).", "r²SCAN+rVV10 relaxation of a molecule in VASP, with the learned potential PET-MAD choosing the steps, 2 runs (2 to 6 atoms): 57 to 975 s each on 8 vCPUs (AMD EPYC, Intel Xeon).", "r²SCAN+rVV10 single point of a molecule in VASP, after a rough start in RPBE, 2 runs (2 to 6 atoms): 127 to 577 s each on 8 vCPUs (AMD EPYC).", "r²SCAN+rVV10 search for saddles and their ends in VASP, with the learned potential PET-MAD choosing the steps (132 atoms): 24,260 s on 32 vCPUs (AMD EPYC).", "r²SCAN+rVV10 relaxation in VASP, with the learned potential PET-MAD choosing the steps, 10 runs (130 to 132 atoms): 408 to 1,651 s each on 32 vCPUs (AMD EPYC, Intel Xeon).", "search for the lowest product with the learned potential PET-MAD and D3(BJ) (132 atoms): 555 s on 16 vCPUs (AMD EPYC).", "rev-vdW-DF2 single point in VASP, after a rough start in RPBE, 8 runs (126 to 132 atoms): 338 to 922 s each on 16 vCPUs (AMD EPYC, Intel Xeon).", "RPBE single point in VASP, after a rough start in RPBE, 8 runs (126 to 132 atoms): 273 to 786 s each on 16 vCPUs (AMD EPYC, Intel Xeon).", "HSE06-D3(BJ) single point in VASP, after a rough start in RPBE, 8 runs (126 to 132 atoms): 1,352 to 5,514 s each on 32 vCPUs (AMD EPYC, Intel Xeon).", "rev-vdW-DF2 single point of a molecule in VASP, after a rough start in RPBE, 2 runs (2 to 6 atoms): 36 to 1,509 s each on 8 vCPUs (AMD EPYC).", "RPBE single point of a molecule in VASP, after a rough start in RPBE, 2 runs (2 to 6 atoms): 19 to 191 s each on 8 vCPUs (AMD EPYC).", "HSE06-D3(BJ) single point of a molecule in VASP, after a rough start in RPBE, 2 runs (2 to 6 atoms): 25 to 49 s each on 8 vCPUs (AMD EPYC).", "r²SCAN+rVV10 force constants by finite differences in VASP, 7 runs (126 to 132 atoms): 5,169 to 17,845 s each on 32 vCPUs (AMD EPYC, Intel Xeon).", "r²SCAN+rVV10 force constants by finite differences in VASP, 2 runs (2 to 6 atoms): 247 to 2,114 s each on 8 vCPUs (AMD EPYC)."]}